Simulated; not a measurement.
{"conductor": "Ir (fcc)", "space_group": "Fm-3m (225)", "shape": "a free-standing wire along [100]", "atoms_in_the_bare_cut's_repeat": "Ir15", "nominal_diameter_nm_at_r²SCAN's_lattice": 0.84, "series": ["The wires of Ir (fcc) along [100]", "Conductors' bare wires of about 0.8 nm in diameter"], "about": "The ballistic conductance counts the channels that are open along the current, with the atoms at rest. It's the most that this perfect periodic structure could pass, with ideal contacts, and isn't a resistivity: a real line conducts far less once it's longer than a mean free path, and roughness can scatter its surface's states most.", "method": "Plane-wave PAW DFT in VASP, in r²SCAN, PBEsol, RPBE and PBEsol+SOC, at 450 eV, with the datasets Ir, about 11 Å of vacuum and no dipole correction. The structure is r²SCAN's, and in PBEsol and RPBE it's scaled evenly to that method's own bulk volume, without being relaxed again. PBEsol+SOC adds spin–orbit coupling to PBEsol's converged potential, without further self-consistency. The self-consistent run, which gives the work function, has a Gaussian smearing of 0.06 eV, and k-points that span 60 Å or more. In its fixed potential we took the bands and their slopes at 51 k-points in r²SCAN, on a mesh that is 3 times as fine near the Fermi level. Our own script then continued each level linearly across its cell of that mesh, found the chemical potential at 300 K, and averaged the number of open channels over the electrons' energies. The bulk's values are calculated likewise, along the same direction. The nominal diameter and cross-section are those of a cylinder that holds the conductor's atoms at the bulk's mean volume for an atom. The excess energy is at 0 K, over as much of the bulk crystal as its atoms make. 1 fΩ m² is 10⁻¹⁵ Ω m², and one quantum is 77.5 µS.", "structure_found_by": "Of the round cuts of about this diameter through the crystal, we took the one that breaks the fewest bonds for its girth, by a count of bonds and not by DFT. It keeps r²SCAN's bulk lattice along its axis, in the shortest repeat. PBEsol relaxed all its atoms, both as cut and from a shaken start with no symmetry. The shaken one ended no lower, to within 6 meV, so r²SCAN then relaxed the other. Longer repeats and other packings weren't searched, so it needn't be the lowest form, and a real wire might reconstruct or break up. r²SCAN's relaxation has 0.1 eV of smearing, and k-points that span 40 Å or more. With those it also tried a start with parallel moments and one with mixed signs. The cell is 0.076 eV lower with moments, so it was relaxed again with them, and the other methods start from those. Each method's final run also started from larger moments, whose state is taken, with no further relaxation, if it's over 3 meV lower. r²SCAN was also searched again with its final run's settings, from parallel and mixed moments, and the lowest settled state is taken if it's over 3 meV lower, in that method alone and with no further relaxation. Another magnetic order may be lower still.", "tests": "Our sums gave free electrons' exact conductance within 1% in one, two and three dimensions, but they can miscount at a node or a small gap, usually upwards, unless the mesh there is very fine. Several metals' bulk conductances are within about 1% of those that a second code, our DFT code, gave by another method, and CoSi's and CuAl2's within 3%. A finer mesh moved most tested bulks' by at most about 1%. In six wires, of Cu, Ru, Mo, NiAl, CoSi and NbAs, a cutoff of 600 eV, 5 Å more vacuum or denser k-points in the self-consistent run moved r²SCAN's conductance by at most 1.3%, its excess energy by 0.2% and its work function by 0.09 eV (2%). Two other settings matter more. ", "lab_check": "The conductance hasn't been checked against measurements. The work functions missed our check, on 24 clean faces of ten elements, in films of 1.5 nm or more, against Derry, Kern and Worth's recommended values (as arXiv:1902.07811 quotes them). On average r²SCAN's were 0.28 eV (5.9%) off, PBEsol's 0.20 eV (4.2%) and RPBE's 0.41 eV (8.7%), mostly too low, where our mark was 5%. Their changes between faces were 38 to 43% off, against a mark of 35%, though about 89% had the right sign.", "doubts": ["Some of these results are doubtful; see the notes after them."], "results": {"r²SCAN": {"ballistic_conductance_along": {"[100]": {"in_quanta_of_2e2_over_h": 6.78, "per_area_of_the_cross_section_per_fOhm_m2": 0.943, "the_bulk's_per_fOhm_m2": 2.02, "over_the_bulk's": 0.466, "quanta_with_the_chemical_potential_shifted_by_eV": {"-0.2": 6.68, "-0.1": 6.23, "+0.1": 7.2, "+0.2": 7.87}, "percent_in_the_up_spin": 42, "conductivity_over_the_bulk's_if_all_states_had_one_lifetime": 0.186}}, "density_of_states_at_the_chemical_potential_per_eV_and_atom_of_the_conductor": 1.16, "the_bulk's_density_of_states": 0.876, "work_function_eV": 4.93, "excess_energy_eV_per_atom": 1.505, "excess_energy_per_nominal_surface_J_m2": 3.55, "moments_in_the_atoms'_spheres_muB": {"least": -0.6, "most": 0.86, "sum": 3.8}}, "PBEsol": {"lengths_scaled_by": 0.9951, "ballistic_conductance_along": {"[100]": {"in_quanta_of_2e2_over_h": 10.0, "per_area_of_the_cross_section_per_fOhm_m2": 1.41, "the_bulk's_per_fOhm_m2": 2.06, "over_the_bulk's": 0.683, "quanta_with_the_chemical_potential_shifted_by_eV": {"-0.2": 7.45, "-0.1": 9.44, "+0.1": 9.25, "+0.2": 9.28}, "conductivity_over_the_bulk's_if_all_states_had_one_lifetime": 0.211}}, "density_of_states_at_the_chemical_potential_per_eV_and_atom_of_the_conductor": 2.02, "the_bulk's_density_of_states": 0.895, "work_function_eV": 5.08, "excess_energy_eV_per_atom": 1.588, "excess_energy_per_nominal_surface_J_m2": 3.78, "moments_in_the_atoms'_spheres_muB": "none"}, "RPBE": {"lengths_scaled_by": 1.0091, "ballistic_conductance_along": {"[100]": {"in_quanta_of_2e2_over_h": 8.75, "per_area_of_the_cross_section_per_fOhm_m2": 1.2, "the_bulk's_per_fOhm_m2": 2.01, "over_the_bulk's": 0.595, "quanta_with_the_chemical_potential_shifted_by_eV": {"-0.2": 6.94, "-0.1": 8.7, "+0.1": 8.36, "+0.2": 8.99}, "percent_in_the_up_spin": 48, "conductivity_over_the_bulk's_if_all_states_had_one_lifetime": 0.196}}, "density_of_states_at_the_chemical_potential_per_eV_and_atom_of_the_conductor": 1.78, "the_bulk's_density_of_states": 0.967, "work_function_eV": 4.83, "excess_energy_eV_per_atom": 1.29, "excess_energy_per_nominal_surface_J_m2": 2.99, "moments_in_the_atoms'_spheres_muB": {"least": -0.12, "most": 0.4, "sum": 1.65}}, "PBEsol+SOC": {"lengths_scaled_by": 0.9951, "ballistic_conductance_along": {"[100]": {"in_quanta_of_2e2_over_h": 5.25, "per_area_of_the_cross_section_per_fOhm_m2": 0.738, "the_bulk's_per_fOhm_m2": 1.95, "over_the_bulk's": 0.379, "quanta_with_the_chemical_potential_shifted_by_eV": {"-0.2": 5.99, "-0.1": 6.39, "+0.1": 4.31, "+0.2": 5.48}, "conductivity_over_the_bulk's_if_all_states_had_one_lifetime": 0.0813}}, "density_of_states_at_the_chemical_potential_per_eV_and_atom_of_the_conductor": 1.78, "the_bulk's_density_of_states": 0.91}}, "agreement_on_the_conductance_per_area": {"[100]": {"range_across_methods_as_percent_of_their_mean": 62, "it_is": "below the bulk's in every method"}}, "inside_the_wire": {"about": "In r²SCAN. The shares of the conductance along [100] weigh each state by its projections on the atoms' spheres, which favour d orbitals.", "a_bond_joins_atoms_of_the_ideal_cut_within_A": 3.27, "percent_of_the_bulk's_bonds_lost": 32, "mean_change_in_a_bond's_length_percent": -2.3, "widest_distance_across_between_nuclei_A": 7.8, "percent_of_atoms_that_lost_a_bond": 80, "percent_of_the_conductance_on_those": 84}, "structure_in_r²SCAN": {"repeat_A": [[3.8524, 0.0, 0.0]], "currents'_directions": {"[100]": [1.0, 0.0, 0.0]}, "atoms_A": [["Ir", 0.0, 3.682, 8.314], ["Ir", 1.926, 5.074, 6.977], ["Ir", 1.926, 5.074, 9.651], ["Ir", 0.0, 6.566, 8.314], ["Ir", 1.926, 2.426, 9.623], ["Ir", 1.926, 2.426, 7.005], ["Ir", 0.0, 3.714, 10.95], ["Ir", 0.0, 3.715, 5.678], ["Ir", 0.0, 6.324, 5.667], ["Ir", 0.0, 1.142, 8.314], ["Ir", 0.0, 6.325, 10.961], ["Ir", 1.926, 7.657, 6.998], ["Ir", 1.926, 7.657, 9.63], ["Ir", 1.926, 5.108, 4.407], ["Ir", 1.926, 5.108, 12.22]], "their_moments_muB": [-0.18, 0.29, 0.29, 0.14, -0.35, -0.35, 0.51, 0.51, 0.51, -0.58, 0.51, 0.48, 0.48, 0.85, 0.84]}, "notes_on_the_results": {"doubts": ["The density hadn't fully settled in the relaxation's last step, so the structure and the moments that are listed with it are less sure.", "It has moments in r²SCAN, unlike the bulk in these runs. r²SCAN tends to overestimate a metal's moments, so they may be too large or spurious.", "The methods differ by over half on the largest moment, which is part of their spread.", "In r²SCAN a start from larger moments didn't settle or gave no result."]}, "run_times": ["r²SCAN relaxation of a bulk crystal, in VASP, 2 runs (1 atoms): 13 to 29 s each on 16 vCPUs (AMD EPYC).", "r²SCAN bands of a bulk crystal, in VASP (1 atoms): 200 s on 16 vCPUs (AMD EPYC).", "PBEsol relaxation of a bulk crystal, in VASP, 2 runs (1 atoms): 6 to 26 s each on 16 vCPUs (AMD EPYC).", "PBEsol bands of a bulk crystal, in VASP (1 atoms): 95 s on 16 vCPUs (AMD EPYC).", "RPBE relaxation of a bulk crystal, in VASP, 2 runs (1 atoms): 7 to 15 s each on 16 vCPUs (AMD EPYC).", "RPBE bands of a bulk crystal, in VASP (1 atoms): 379 s on 16 vCPUs (AMD EPYC).", "PBEsol bands with spin–orbit coupling of a bulk crystal, in VASP (1 atoms): 740 s on 16 vCPUs (AMD EPYC).", "PBEsol relaxation of a wire, in VASP, 2 runs (15 atoms): 119 to 156 s each on 32 vCPUs (AMD EPYC, Intel Xeon).", "r²SCAN relaxation of a wire, in VASP, 2 runs (15 atoms): 345 to 645 s each on 32 vCPUs (AMD EPYC, Intel Xeon).", "r²SCAN single point of a wire, in VASP, 5 runs (15 atoms): 487 to 2,778 s each on 32 vCPUs (AMD EPYC, Intel Xeon).", "r²SCAN relaxation of a wire, in VASP, which ended unfinished (15 atoms): 1,255 s on 32 vCPUs (AMD EPYC).", "r²SCAN bands of a wire, in VASP (15 atoms): 2,112 s on 32 vCPUs (AMD EPYC).", "r²SCAN single point of a bulk crystal, in VASP (1 atoms): 31 s on 16 vCPUs (AMD EPYC).", "PBEsol bands of a wire, in VASP (15 atoms): 569 s on 32 vCPUs (Intel Xeon).", "PBEsol single point of a wire, in VASP (15 atoms): 164 s on 32 vCPUs (AMD EPYC).", "PBEsol single point of a bulk crystal, in VASP (1 atoms): 22 s on 16 vCPUs (AMD EPYC).", "RPBE bands of a wire, in VASP (15 atoms): 1,052 s on 32 vCPUs (AMD EPYC).", "RPBE single point of a wire, in VASP (15 atoms): 182 s on 32 vCPUs (AMD EPYC).", "RPBE single point of a bulk crystal, in VASP (1 atoms): 18 s on 16 vCPUs (Intel Xeon).", "PBEsol bands with spin–orbit coupling of a wire, in VASP (15 atoms): 1,175 s on 32 vCPUs (AMD EPYC)."]}